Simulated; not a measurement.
{"formula": "Ba3V2O7", "space_group": "I4/mmm", "property": "quasiparticle band gap", "method": {"name": "G₀W₀ from HSE06, without phonons or spin–orbit coupling, but for the values that name the coupling", "program": "VASP 6.6.1", "known_error": "In our tests on 15 magnetic insulators of 3d metals, G₀W₀ from HSE06 was within 0.45 eV of the measured gap, mostly an optical one, in five of divalent manganese, and 0.8 to 1.8 eV too wide in the others, but in one more, which r²SCAN leaves nearly without a gap, it was 1.1 eV too narrow."}, "notes": ["The d orbitals of V are filled as in the ground state, but neither HSE06 nor G₀W₀ has a U.", "Whether the gap is direct is judged in the zone of the magnetic cell, which is twice as large as the crystal's primitive cell and folds its bands.", "HSE06 can hold up moments and open a false gap in a compound that is really a metal, as many with one d electron or a mixed valence are.", "VASP gives the quasiparticle levels, in the ground state's magnetic order, and our own scripts extrapolate them in k-points and basis and interpolate them between k-points.", "The remaining notes are on the crystal's structure and ground state.", "r²SCAN+U can choose the wrong magnetic order, or give one to a crystal that really has none.", "A U can give moments to a compound with one d electron that really has none, as it does the metal SrVO₃, and VO₂, whose ions really pair."], "caution": "The crystal's structure or ground state is in some doubt; see the notes after the results.", "structure": {"cell": {"a": 4.03, "c": 20.74}, "sites": [["Ba", "2a", 0, 0, 0], ["Ba", "4e", 0, 0, 0.1796], ["V", "4e", 0, 0, 0.4054], ["O", "2b", 0, 0, 0.5], ["O", "4e", 0, 0, 0.3169], ["O", "8g", 0, 0.5, 0.0938]], "relaxed_in": "r²SCAN+U (U = 1 eV on V)", "starting_structure": "a calculated one from the Open Quantum Materials Database"}, "values": {"band_gap_eV": 2.4, "gap_type": "indirect, but nearly direct", "least_direct_gap_eV": 2.51, "numerical_error_eV": 0.2, "band_gap_with_spin_orbit_eV": 2.39, "band_gap_in_HSE06_eV": 2.18, "quasiparticle_weight_at_valence_top": 0.74, "quasiparticle_weight_at_conduction_bottom": 0.75}, "ground_state": {"method": "r²SCAN+U", "program": "our DFT code", "energy_above_hull_meV_per_atom": 52, "band_gap_eV": 0.72, "magnetic_order": "antiferromagnetic"}, "notes_on_the_results": {"notes": ["By their charge within the atoms' spheres, at the nearest k-points that were calculated, the states at the top are 53% V d and 33% O p, and those at the bottom 67% V d and 10% O p. In these runs HSE06's own gap is 2.18 eV. The electrons' permittivity ε∞, in the RPA on HSE06's orbitals, is 4.3 on the finest mesh. The quasiparticles' weights Z are 0.74 at the top and 0.75 at the bottom.", "Convergence: meshes of 4, 8 and 15 k-points, with the screening and the empty bands cut off at 100 eV, put the two edge states 2.22 eV apart. Extrapolating the mesh changes that by +0.03 eV, and extrapolating the basis by +0.15 eV. These steps are numerical, and only their sum is G₀W₀'s gap. The basis's effect was found by G₀W₀ from r²SCAN+U on a coarse mesh, in the chemical cell with parallel spins, with cutoffs of up to 340 eV, and carried to these states by a fit on their orbitals. The gap's numerical error is about ±0.20 eV, mostly from the basis.", "With spin–orbit coupling and the spins along c, the gap is 2.39 eV. The shifts are those of like states in PBEsol+U, at the edges' k-points and others near them in energy. They are found in a fixed potential, so any reordering of the d orbitals is left out. Self-consistent r²SCAN+U was tried first, but didn't finish, or didn't reach this state or find its like levels.", "The remaining notes are on the crystal's structure and ground state.", "The lowest calculated mixture of competing phases rests on the fitted energy of V, with which that metal's compounds are usually off by 0.1 eV for each of its atoms, and seldom by over 0.3. Alloys and other metal-rich compounds of V are left out in r²SCAN+U, and one of them might lower the mixture."]}, "run_times": {"this_property": ["Our DFT code, r²SCAN+U single point with band energies (24 atoms, 128 k-points, bands at 5 k-points, spin-polarised): 26 s on 4 vCPUs (AMD EPYC 9R45)."]}}